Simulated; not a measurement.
{"formula": "C24H30N2O6", "space_group": "P1", "property": "refractive index and optical absorption", "method": {"name": "r²SCAN+rVV10 by independent particles, moved to HSE06's gap, without excitons, local fields, phonons or spin–orbit coupling", "program": "dft", "known_error": "In our tests on three crystals of molecules or rare-gas atoms the refractive index was 6 to 9% too high, partly because their relaxed cells are denser than the measured ones."}, "notes": ["Local fields, which are strong in a molecule or a molecular ion, would lower the index most along its bonds, and can halve the birefringence, though they hardly changed a carbonate's.", "The onsets rest on HSE06's gap, which is too narrow in such crystals, and leave out excitons, which lower a real edge and so take back much of that error, or reverse it. In our two tests, that gap lay 0.3 and 0.4 eV above the measured edge of absorption.", "Coordinates of k are in the reciprocal axes of the conventional cell.", "The remaining notes are on the crystal's structure and ground state.", "In a crystal of molecules, the gap in r²SCAN+rVV10 was typically 35 to 45% narrower than by G₀W₀ in our tests."], "caution": "The crystal's structure or ground state is in some doubt; see the notes after the results.", "values": {"refractive_index_at_long_wavelengths": 1.7, "electronic_permittivity": 2.89, "refractive_index_at_589_nm": 1.74, "refractive_index_at_589_nm_by_polarisation": {"at 49° from a": 1.64, "nearly perpendicular to the ab plane": 1.76, "at 38° from b": 1.82}, "birefringence_at_long_wavelengths": 0.148, "birefringence_at_589_nm": 0.183, "abbe_number": 22, "onset_of_direct_absorption_at_1_per_μm_eV": 4.06, "onset_above_band_gap_eV": 0.01, "onset_of_direct_absorption_at_10_per_μm_eV": 4.07, "direct_absorption_at_589_nm_per_μm": 0, "efficiency_of_an_ideal_solar_cell_0.5_μm_thick_by_direct_absorption_percent": 0.0}, "structure": {"cell": {"a": 5.743, "b": 8.495, "c": 11.726, "alpha": 81.37, "beta": 81.15, "gamma": 76.84}, "sites": [["C", "1a", 0, 0, 0], ["C", "1a", 0.0543, 0.3146, 0.5109], ["C", "1a", -0.0223, 0.0428, 0.3272], ["C", "1a", 0.0801, 0.763, 0.155], ["C", "1a", 0.0732, 0.0929, 0.8992], ["C", "1a", 0.1509, 0.7589, 0.6784], ["C", "1a", 0.1643, 0.8739, 0.0533], ["C", "1a", 0.1885, 0.9059, 0.2874], ["C", "1a", 0.3357, 0.6057, 0.6497], ["C", "1a", 0.3126, 0.0584, 0.8478], ["C", "1a", 0.3456, 0.8596, 0.385], ["C", "1a", 0.4043, 0.845, 0.0043], ["C", "1a", 0.4162, 0.2563, 0.1153], ["C", "1a", 0.4853, 0.5345, 0.7492], ["C", "1a", 0.4798, 0.9352, 0.9017], ["C", "1a", 0.4996, 0.6421, 0.5354], ["C", "1a", 0.5911, 0.0911, 0.6786], ["C", "1a", 0.6667, 0.4847, 0.5032], ["C", "1a", 0.6852, 0.4555, 0.1838], ["C", "1a", 0.7095, 0.4214, 0.0689], ["C", "1a", 0.8112, 0.5634, 0.2107], ["C", "1a", 0.867, 0.4919, -0.0162], ["C", "1a", 0.9618, 0.6397, 0.1261], ["C", "1a", 0.9886, 0.6006, 0.0121], ["H", "1a", 0.0246, 0.7294, 0.7542], ["H", "1a", 0.0484, 0.8132, 0.6061], ["H", "1a", 0.1056, 0.6574, 0.9451], ["H", "1a", 0.1641, 0.3371, 0.4282], ["H", "1a", 0.0497, 0.1521, 0.3249], ["H", "1a", 0.1673, 0.2843, 0.5806], ["H", "1a", 0.2396, 0.5149, 0.6339], ["H", "1a", 0.2389, 0.8505, 0.6995], ["H", "1a", 0.2643, 0.639, 0.4117], ["H", "1a", 0.2972, 0.9593, 0.2128], ["H", "1a", 0.2772, 0.3515, 0.1532], ["H", "1a", 0.3704, 0.5022, 0.8283], ["H", "1a", 0.3343, 0.1877, 0.0671], ["H", "1a", 0.534, 0.7484, 0.0452], ["H", "1a", 0.5056, 0.1752, 0.1846], ["H", "1a", 0.5818, 0.6233, 0.7677], ["H", "1a", 0.6174, 0.424, 0.7303], ["H", "1a", 0.6044, 0.7302, 0.5461], ["H", "1a", 0.5876, 0.1637, 0.5942], ["H", "1a", 0.6125, 0.9629, 0.6675], ["H", "1a", 0.5681, 0.4015, 0.2521], ["H", "1a", 0.667, 0.9079, 0.8648], ["H", "1a", 0.7425, 0.1053, 0.7199], ["H", "1a", 0.7149, 0.978, 0.436], ["H", "1a", 0.7893, 0.5941, 0.2984], ["H", "1a", 0.8118, 0.024, 0.0362], ["H", "1a", 0.8862, 0.4633, 0.8954], ["H", "1a", 0.846, 0.0683, 0.265], ["H", "1a", 0.9587, 0.2187, 0.5084], ["H", "1a", 0.9451, 0.1902, 0.8577], ["O", "1a", 0.3657, 0.148, 0.7453], ["O", "1a", 0.4444, 0.9626, 0.41], ["O", "1a", 0.601, 0.3877, 0.4561], ["O", "1a", 0.5857, 0.3252, 0.032], ["O", "1a", 0.8855, 0.4653, 0.5345], ["O", "1a", 0.8728, 0.0004, 0.4408], ["N", "1a", 0.0986, 0.7717, 0.2614], ["N", "1a", 0.3609, 0.7086, 0.4397]], "relaxed_in": "r²SCAN+rVV10", "starting_structure": "a measured one from the Crystallography Open Database"}, "ground_state": {"method": "r²SCAN+rVV10", "program": "dft", "energy_above_hull_meV_per_atom": 188, "magnetic_order": "none"}, "notes_on_the_results": {"notes": ["Every transition is moved up by 0.83 eV, which makes the least direct gap 4.06 eV, as in HSE06. That is also its band gap, to within 0.02 eV.", "The transition across r²SCAN+rVV10's least direct gap, at the zone-boundary point k = (0.5, 0, 0), is allowed: its Kane energy 2|p|²/m is 1.07 eV, as a mean over polarisations.", "Some polarisation reaches 1 per μm at 4.06 eV, and at 4.74 eV all of them do, a spread of 0.68 eV. The first polarisation lies at 40° from a and the last at 55° from b, 80° apart. In between, the strongest absorption falls back to 0.03 per μm, at 4.66 eV.", "Up to 11 eV, the mean ε₂, smoothed by 0.1 eV, has 5 peaks, of which the lowest in energy and the most prominent are 2.0 at 4.3 eV, 2.2 at 5.6 eV, 1.7 at 6.5 eV and 1.4 at 7.5 eV.", "The remaining notes are on the crystal's structure and ground state.", "The crystal's relaxation moved far from the starting structure.", "Its volume ends 7% smaller than in the measured structure from which it began. The calculation leaves out thermal and zero-point expansion."]}, "run_times": {"this_property": ["HSE06 single point with band energies (62 atoms, 12 k-points, bands at 4 k-points): 34 s on 16 vCPUs (AMD EPYC).", "r²SCAN+rVV10 single point with independent-particle optics (62 atoms, 36 k-points, 18-point k-mesh for the optics, 226 bands, k·p interpolation between the k-points): 48 s on 16 vCPUs (AMD EPYC).", "r²SCAN+rVV10 single point with independent-particle optics (62 atoms, 36 k-points, 1 k-point for the optics, 84 empty bands): 44 s on 16 vCPUs (AMD EPYC).", "Together these used 34 vCPU-minutes."]}}